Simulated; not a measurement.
{"formula": "CaW2B6", "space_group": "Immm", "property": "Bader charges", "method": {"name": "r²SCAN, with Bader's analysis of the density", "program": "our DFT code", "known_error": "In our tests on over 100 crystals, our DFT code's and VASP's mean charges of an element differed by 0.01 e in the median, and by about 0.3 e at most, in perchlorates, where our DFT code's match a calculation with all the electrons."}, "notes": ["Sites are numbered by element in the order of the structure's list, and are given only where an element's atoms differ by 0.05 e or more.", "A Bader charge is not an oxidation state: in a salt it's usually smaller, and in an alloy it also counts how the atoms share the space.", "Our own script averages the atoms' charges, and gives any maximum of the density on a bond between two like atoms of a non-metal or metalloid to those atoms.", "Electrons between the atoms, as in an electride, count as an atom's unless the density has a maximum there.", "The values leave out spin–orbit coupling."], "values": {"mean_charges_e": {"Ca": 1.38, "W": 1.01, "B": -0.57}, "charges_of_unlike_sites_e": {"B1": -0.65, "B2": -0.52}, "mean_basin_volumes_Å3": {"Ca": 12.0, "W": 13.2, "B": 9.2}}, "structure": {"cell": {"a": 3.09, "b": 7.107, "c": 8.516}, "sites": [["Ca", "2a", 0, 0, 0], ["W", "4j", 0.5, 0, 0.3468], ["B", "4h", 0, 0.1731, 0.5], ["B", "8l", 0, 0.2397, 0.3059]], "relaxed_in": "r²SCAN", "starting_structure": "a calculated one, made by putting other elements into a structure from the Materials Project or the Crystallography Open Database and relaxing it with the learned potential PET-OMat"}, "ground_state": {"method": "r²SCAN", "program": "our DFT code", "energy_above_hull_meV_per_atom": 42, "magnetic_order": "none"}, "run_times": {"this_property": ["Our DFT code, r²SCAN single point with Bader charges (9 atoms, 1,029 k-points): 24 s on 4 vCPUs (AMD EPYC)."]}}